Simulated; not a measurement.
{"formula": "WMoSe4", "space_group": "Cmm2", "property": "point defect", "of": {"defect": "N on Se's site", "site": ["Se", "4e", 0, 0.3756, 0.8327]}, "method": {"name": "r²SCAN+rVV10 supercell at one k-point, searched from several starting structures in PBEsol, corrected for its size, and set against HSE06's band edges", "program": "VASP 6.6.1, with our DFT code for the band edges and the permittivity, and pydefect 0.10.1 for the correction", "known_error": "Twenty-four acceptors' levels were 0.26 eV from measured ones on average, and mostly too deep; formation energies were 0.5 eV off for Schottky and Frenkel pairs, nearly all in halides, and a like calculation of neutral oxygen vacancies was 0.8 eV off."}, "notes": ["Charges from +1 to −1 were calculated, in a supercell of 48 atoms whose images lie 10.1 Å apart. There, at one mean-value k-point, away from Γ, VASP relaxed seven defect structures with PBEsol, and then, with r²SCAN+rVV10, the best at each charge that the defect held. A relaxation stops, often at its first step in the second functional, once it is predicted to gain under 4 meV more in the first or 8 meV in the second, and that gain is counted. One that runs out of steps may have up to 50 meV left. The size correction (after Kumagai and Oba) uses a static permittivity of 6.2 to 15.4 by axis. Of two sites it is on the one that is lowest at a charge of −1, by 0.03 eV in PBEsol. Its other charges were started only there, and on another site its levels may differ.", "N₂ is taken as no richer than at 1000 K and 1 bar, and all else is at 0 K.", "Only the nearest neighbours are listed, so longer bonds may be left out."], "caution": "Some of these results are doubtful; see the notes after them.", "values": {"host_band_gap_eV": 1.5, "stable_charges": [0, -1], "transition_levels": [{"charges": "0/-1", "above_valence_band_eV": 0.33, "below_conduction_band_eV": 1.17}], "formation_energy_with_fermi_level_at_valence_band_top_eV": {"0": 1.51, "-1": 1.84}, "formation_energy_with_fermi_level_in_mid_gap_eV": 1.09, "growth_for_these_energies": {"favours_the_defect": "most", "chemical_potentials_from_elements_at_0_K_eV": {"N": -1.03, "Se": -0.91}, "in_equilibrium_with": ["the phases into which the crystal would decompose, in its place", "N₂ gas at 1000 K and 1 bar", "solid MoSe₂ from the Materials Project", "solid WN from OQMD"]}, "unpaired_electrons": {"0": 1, "-1": 0}}, "structure": {"cell": {"a": 3.311, "b": 13.329, "c": 5.713}, "sites": [["W", "2a", 0, 0, 0], ["Mo", "2b", 0, 0.5, 0.4978], ["Se", "4e", 0, 0.1247, 0.3323], ["Se", "4e", 0, 0.3756, 0.8327]], "relaxed_in": "r²SCAN+rVV10", "starting_structure": "a calculated one from the Open Quantum Materials Database"}, "ground_state": {"method": "r²SCAN+rVV10", "program": "our DFT code", "energy_above_hull_meV_per_atom": 6, "magnetic_order": "none"}, "notes_on_the_results": {"notes": ["Aligned by the mean electrostatic potential, HSE06's valence-band top lies 0.20 eV below r²SCAN+rVV10's, and its conduction-band bottom 0.21 eV above r²SCAN+rVV10's, whose gap is 1.08 eV with the supercell's settings. These values leave out spin–orbit coupling, which narrows the ground state's gap by 0.04 eV. Unless it is said below, a deep level stays put while those edges move, so its depth changes by that edge's shift.", "At a charge of 0 the hole has a wide orbital made of the band's own states, so that hole's energy is counted from the valence-band top, and moves with it from r²SCAN to HSE06.", "At a charge of −1, it has 2 W at 2.01 Å and 1 Mo at 2.03 Å, where Se had 2 W at 2.53 Å and 1 Mo at 2.53 Å, and lies 0.7 Å off the site. At a charge of 0, with one unpaired electron and 61% of the atoms' spin on one N, two Mo and two W, it has 2 W at 2.00 Å and 1 Mo at 2.02 Å, where Se had 2 W at 2.53 Å and 1 Mo at 2.53 Å, and lies 0.8 Å off the site.", "These energies put the crystal 6 meV per atom above its competing phases of other formulas, which is within the functional's error, so it is taken as level with them, which narrows the chemical potentials' range or fixes them.", "The following capture's numbers are only for information, and aren't settled, since a carrier has a wide orbital, which so small a cell confines. At a charge of 0 the defect can capture an electron from the conduction-band bottom, which frees 1.17 eV. The atoms then move, by 0.8 amu^½ Å in mass-weighted distance, and give 0.03 eV to phonons, so the emission peaks at 1.14 eV. They relax too little within the cell for the phonons' energy to be told from noise, but by a classical estimate the band is 0.10 eV wide at half its height at 300 K. As it came, that energy is 40 meV, for a Huang–Rhys factor of 0.8, which is only for information. The two states' parabolas cross 10.2 eV up, which is the classical barrier to capture without light. Any error in HSE06's gap passes into these energies.", "The remaining notes are on the crystal's structure and ground state.", "Another structure of this formula, one from the Materials Project in space group P-6m2, lies 5 meV per atom below the crystal.", "At its size, the gap in r²SCAN+rVV10 is typically 20 to 40% too narrow, by our tests, and can be under half the real one."]}, "run_times": {"this_property": ["Our DFT code, r²SCAN single point, 2 runs (6 atoms): 8 s (80 k-points) and 12 s (360 k-points) on 4 vCPUs (AMD EPYC).", "Our DFT code, r²SCAN single point with band energies, 4 runs (6 atoms): from 9 s (80 k-points, bands at 10 k-points) to 15 s (80 k-points, bands at 100 k-points) on 4 vCPUs (AMD EPYC), summing to 47 s.", "Our DFT code, HSE06 single point with band energies (6 atoms, 144 k-points, bands at 4 k-points): 81 s on 16 vCPUs (AMD EPYC).", "Our DFT code, r²SCAN DFPT Γ-point phonons, permittivity and Born charges with their ground state (6 atoms, 144 k-points, further k-points of its own for the field's response): 37 s on 16 vCPUs (AMD EPYC).", "pydefect, finite-size charge corrections, 8 runs: 2 s each on 4 vCPUs (AMD EPYC), summing to 16 s.", "Its runs, timed or not, include those on the perfect crystal, and any on an element, but not those behind its hull of competing phases."]}}